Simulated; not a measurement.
{"material": "amorphous Si₄₈Al₄₀Ca₁₂ oxynitride with 11% N", "family": "silicate glasses and oxynitrides", "design": {"base": "Si", "second": "Al", "second_percent": 40, "third": "Ca", "third_percent": 12, "fourth": null, "fourth_percent": 0, "nitrogen": 11}, "nominal_atomic_percent": {"Al": 15.43, "Ca": 4.63, "N": 6.76, "O": 54.67, "Si": 18.52}, "method": "One cell of this glass, which learned potentials quenched from the melt and DFT then relaxed. One cell's values scatter about the glass's. Springs kept the hot anions from pairing. So fast a quench leaves more disorder than a real glass has, and the composition may really crystallise or unmix. VASP then calculated the cells in r²SCAN+rVV10 at one k-point, without spin. A cell counts as relaxed if no force is over 0.15 eV/Å. A learned potential proposes how the ions follow a strain or a field, and directions in which it slides are pinned. That can leave one cell's modulus a fifth too high. The moduli are Voigt's averages, an upper bound. Neighbours are counted within 1.32 times the cation's usual distance to its three nearest anions, and their means are over the cations. The mean bond length averages each kind of bond's median. The formation energy is from the elements' crystals and molecules, whose runs had their own cutoff and k-meshes, with no correction. The electrons' responses are plain r²SCAN's. The spectrum is of independent electrons on a finer mesh, with the empty bands raised by HSE06's shift. Tauc's line is fitted where α is 30,000 to 200,000 per cm, and no gap is given where it ends well below the cells' lowest transitions. The index is at 633 nm, from ε∞ in a finite field, with that spectrum's dispersion.", "check_against_measurements": {"summary": "Against measurements on dense films and bulk glasses of oxides and oxynitrides, this method's mean error, and its root-mean-square error in a change, were: density 1% low and 5% (45 cases); Young's modulus 18% low and 21% (29 cases); index 1% high and 3% (34 cases); dielectric constant κ 3% low and 37% (76 cases); Tauc gap 13% low and 23% (31 cases, and 1 with no value). Over amorphous materials of all sorts, they were 1% high and 2% for 50 bond lengths, and 1% high and 13% for 53 coordination numbers. No formation energy or thermal conductivity was compared.", "properties": {"density": {"bar": "met", "least_change_taken_as_resolved": "12%"}, "Young's modulus": {"bar": "missed, with an error in a change of 21% (23% among films), against a bar of 11% and 64% for predicting no change", "least_change_taken_as_resolved": "26%"}, "refractive index": {"bar": "missed, with an error in a change of 4.1% among films, against a bar of 3.5% and 19% for predicting no change", "least_change_taken_as_resolved": "7%"}, "dielectric constant κ": {"bar": "missed, with an error in a change of 37% (45% among films), against a bar of 15% and 90% for predicting no change", "least_change_taken_as_resolved": "57%"}, "Tauc gap": {"bar": "missed, with an error in a change of 23%, against a bar of 9% and 39% for predicting no change", "least_change_taken_as_resolved": "26%"}, "mean bond length": {"bar": "missed, with an error in a change of 2.7% among films, against a bar of 2% and 22% for predicting no change", "least_change_taken_as_resolved": "4%"}, "mean coordination number": {"bar": "missed, with an error in a change of 13% (15% among films), against a bar of 10% and 69% for predicting no change", "least_change_taken_as_resolved": "17%"}}}, "atoms_in_the_cell": {"Al": 15, "Ca": 5, "N": 7, "O": 55, "Si": 19}, "density_g_per_cm3": 2.774, "youngs_modulus_gpa": 116.662, "mean_coordination": 4.333, "mean_bond_length_angstrom": 1.837, "formation_energy_ev_per_atom": -2.895, "static_dielectric_constant": 6.808, "refractive_index": 1.644, "tauc_gap_ev": 5.629, "bulk_modulus_gpa": 80.29, "shear_modulus_gpa": 46.374, "electronic_dielectric_constant": 2.661, "hse06_gap_between_levels_at_gamma_ev": 4.662, "failures": [], "structure_from_the_learned_potential": {"cubic_cell_side_angstrom": 10.841, "positions_angstrom": {"Al": [[10.204, 3.977, 7.456], [4.676, 5.187, 7.852], [6.538, 2.43, 3.468], [7.831, 4.61, 8.761], [10.279, 10.448, 7.434], [4.833, 0.27, 5.091], [8.474, 8.596, 5.709], [6.491, 8.086, 7.823], [3.578, 1.717, 10.421], [5.913, 6.633, 5.222], [1.527, 2.697, 3.654], [10.513, 10.488, 4.302], [8.811, 7.049, 10.447], [7.04, 4.653, 0.724], [1.122, 8.186, 9.282]], "Ca": [[2.479, 10.822, 1.926], [4.113, 3.577, 5.278], [3.392, 8.628, 6.748], [9.837, 2.438, 2.052], [8.474, 7.725, 2.674]], "N": [[0.913, 6.715, 2.779], [7.048, 7.681, 6.142], [10.268, 7.419, 9.251], [7.964, 3.346, 4.264], [0.49, 10.694, 5.977], [3.502, 5.771, 9.417], [1.843, 1.482, 7.918]], "O": [[6.484, 0.33, 10.753], [9.93, 7.651, 6.478], [3.554, 3.722, 7.455], [2.911, 8.534, 9.082], [0.963, 4.12, 8.026], [9.202, 9.228, 4.267], [7.883, 7.394, 8.667], [7.306, 1.493, 2.178], [1.071, 1.536, 2.489], [6.895, 5.961, 3.876], [1.982, 2.155, 5.28], [9.866, 6.826, 1.049], [5.937, 5.923, 1.049], [5.705, 8.265, 2.314], [3.94, 1.928, 1.274], [3.008, 8.437, 2.711], [4.94, 7.228, 8.074], [10.057, 3.097, 6.014], [1.339, 7.949, 0.26], [4.85, 7.969, 10.702], [6.561, 3.071, 0.106], [8.241, 4.506, 1.993], [5.541, 3.624, 2.647], [9.517, 0.861, 8.299], [6.954, 0.965, 8.22], [8.123, 5.36, 10.307], [4.572, 1.053, 9.211], [0.752, 9.613, 3.109], [9.136, 3.296, 8.803], [4.889, 5.494, 6.069], [5.933, 9.534, 8.655], [3.047, 3.484, 3.291], [8.578, 9.908, 6.93], [1.275, 5.324, 0.319], [0.623, 10.025, 8.822], [6.135, 10.441, 6.044], [0.331, 3.999, 3.39], [8.726, 1.669, 0.053], [9.758, 1.267, 4.051], [4.494, 10.269, 3.578], [4.632, 7.83, 4.706], [7.539, 7.937, 0.56], [2.341, 0.441, 10.502], [8.029, 1.409, 5.954], [3.648, 4.514, 0.999], [1.473, 7.451, 7.458], [2.655, 3.242, 9.85], [0.622, 5.768, 5.382], [3.305, 0.031, 6.026], [6.226, 4.572, 8.311], [9.105, 5.398, 7.586], [5.369, 1.838, 4.625], [9.384, 5.839, 3.881], [0.218, 1.712, 10.061], [1.564, 8.103, 5.017]], "Si": [[3.985, 7.393, 9.456], [9.017, 2.316, 5.089], [2.736, 4.84, 10.566], [9.536, 1.865, 9.5], [0.648, 6.704, 1.004], [5.917, 0.194, 9.218], [7.367, 0.275, 6.826], [1.529, 8.201, 3.365], [1.865, 0.848, 6.257], [0.716, 7.217, 6.103], [9.332, 6.997, 7.974], [8.049, 4.87, 3.57], [4.073, 3.377, 2.048], [1.261, 0.646, 9.325], [7.138, 1.645, 0.582], [2.234, 3.166, 8.173], [5.995, 7.493, 0.883], [4.517, 8.672, 3.346], [0.154, 5.535, 3.809]]}}, "structure_relaxed_by_dft": {"cubic_cell_side_angstrom": 10.821, "positions_angstrom": {"Al": [[10.175, 3.972, 7.444], [4.654, 5.199, 7.84], [6.527, 2.429, 3.478], [7.805, 4.59, 8.736], [10.26, 10.416, 7.431], [4.821, 0.269, 5.081], [8.461, 8.577, 5.685], [6.477, 8.061, 7.813], [3.573, 1.73, 10.416], [5.907, 6.621, 5.203], [1.536, 2.698, 3.661], [10.503, 10.476, 4.291], [8.785, 7.035, 10.408], [7.029, 4.635, 0.724], [1.128, 8.162, 9.253]], "Ca": [[2.495, 10.803, 1.928], [4.111, 3.576, 5.294], [3.397, 8.604, 6.73], [9.873, 2.427, 2.021], [8.466, 7.736, 2.643]], "N": [[0.905, 6.702, 2.767], [7.059, 7.634, 6.144], [10.248, 7.401, 9.215], [7.943, 3.356, 4.278], [0.492, 10.672, 5.974], [3.472, 5.77, 9.408], [1.838, 1.487, 7.914]], "O": [[6.464, 0.312, 10.732], [9.926, 7.634, 6.447], [3.532, 3.739, 7.448], [2.912, 8.539, 9.045], [0.943, 4.123, 8.038], [9.189, 9.217, 4.25], [7.862, 7.384, 8.669], [7.268, 1.472, 2.191], [1.1, 1.535, 2.485], [6.876, 5.968, 3.849], [1.987, 2.156, 5.283], [9.835, 6.811, 1.028], [5.935, 5.916, 1.041], [5.708, 8.261, 2.313], [3.948, 1.943, 1.283], [3.014, 8.401, 2.694], [4.934, 7.197, 8.069], [10.053, 3.087, 6.004], [1.346, 7.918, 0.248], [4.83, 7.967, 10.69], [6.539, 3.056, 0.106], [8.237, 4.493, 1.984], [5.549, 3.636, 2.65], [9.488, 0.834, 8.305], [6.935, 0.964, 8.195], [8.1, 5.342, 10.279], [4.559, 1.07, 9.195], [0.764, 9.604, 3.099], [9.103, 3.281, 8.78], [4.867, 5.5, 6.054], [5.903, 9.514, 8.622], [3.052, 3.493, 3.307], [8.565, 9.871, 6.924], [1.245, 5.282, 0.33], [0.625, 10.006, 8.815], [6.128, 10.409, 6.017], [0.331, 3.985, 3.377], [8.697, 1.656, 0.062], [9.754, 1.275, 4.024], [4.47, 10.261, 3.564], [4.637, 7.833, 4.706], [7.527, 7.936, 0.54], [2.339, 0.454, 10.499], [8.03, 1.38, 5.921], [3.638, 4.529, 1.014], [1.487, 7.416, 7.447], [2.649, 3.241, 9.844], [0.644, 5.744, 5.367], [3.305, 0.026, 6.026], [6.198, 4.552, 8.289], [9.071, 5.386, 7.561], [5.352, 1.838, 4.625], [9.365, 5.839, 3.876], [0.211, 1.716, 10.06], [1.572, 8.082, 5.001]], "Si": [[3.969, 7.386, 9.443], [9.007, 2.316, 5.072], [2.719, 4.833, 10.559], [9.507, 1.857, 9.49], [0.636, 6.681, 0.995], [5.895, 0.194, 9.193], [7.361, 0.262, 6.806], [1.528, 8.183, 3.349], [1.863, 0.843, 6.258], [0.728, 7.196, 6.09], [9.3, 6.988, 7.938], [8.03, 4.867, 3.559], [4.075, 3.392, 2.06], [1.257, 0.647, 9.321], [7.111, 1.628, 0.596], [2.22, 3.169, 8.168], [5.988, 7.489, 0.878], [4.512, 8.661, 3.338], [0.154, 5.523, 3.799]]}}, "run_times": ["melt and quench on the learned potential PET-MAD-S 1.6 (with VASP's single points, to correct its pressure), 6 runs (98 to 104 atoms): 5,871 to 11,592 s each on 4 vCPUs (AMD EPYC).", "r²SCAN+rVV10 relaxation in VASP, 6 runs (98 to 104 atoms): 281 to 499 s each on 16 vCPUs (AMD EPYC, Intel Xeon).", "r²SCAN response to a field in VASP, 4 runs (98 to 101 atoms): 882 to 1,683 s each on 16 vCPUs (AMD EPYC, Intel Xeon).", "r²SCAN+rVV10 force constants in VASP, 4 runs (98 to 101 atoms): 496 to 808 s each on 16 vCPUs (AMD EPYC, Intel Xeon).", "r²SCAN+rVV10 elastic constants in VASP, 6 runs (98 to 104 atoms): 701 to 1,183 s each on 16 vCPUs (AMD EPYC, Intel Xeon).", "HSE06 levels in VASP, 4 runs (98 to 101 atoms): 101 to 158 s each on 16 vCPUs (AMD EPYC, Intel Xeon).", "r²SCAN optical spectrum in VASP, 4 runs (98 to 101 atoms): 529 to 674 s each on 16 vCPUs (AMD EPYC, Intel Xeon)."]}